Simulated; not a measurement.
{"formula": "LaFeSi2", "space_group": "R-3m", "property": "optical response and colour of a metal", "method": {"name": "r²SCAN", "program": "dft", "known_error": "In our tests on 21 metals, its reflectance near 633 nm missed the measured one by 4 percentage points in the median, but by 19 to 28 in copper, TiN and AuAl₂, and in an earlier test by 38 in VN."}, "notes": ["The spectrum is that of independent particles, without local fields or spin–orbit coupling. The free electrons' damping isn't calculated, but taken as 0.1 eV. The transitions between bands are smeared by 0.1 eV, and their lifetimes, which would smooth peaks and dips, are left out.", "A reflectance is a flat surface's at normal incidence, and the colour is that of its mirror reflection in daylight. They and ε are means over polarisations. The film is free-standing and has that mean ε, and the sunlight is AM1.5G. The sphere is far smaller than the wavelength, and a value for a range is a mean over photon energy.", "The lowest plasmon is taken as the first energy at which ε₁ rises through zero with an ε₂ under 2, or under 5 if that zero is sharp. The strongest peak of energy loss can lie far higher. Over 8 eV ε₁ often grazes zero, so the plasmon can be many eV wide, and another zero could have counted. Its energy hasn't been tested against measurement.", "The remaining notes are on the crystal's structure and ground state.", "r²SCAN puts the magnetic metals Cr, Fe and Co too low in energy beside many of their compounds, so one that has been made can seem unstable, most of all where that element is among its competing phases.", "r²SCAN can give a metal moments that are too large, or that the real one lacks, and can choose the wrong order."], "caution": "Some of these results are doubtful; see the notes after them.", "values": {"unscreened_plasma_energy_of_free_electrons_eV": 3.03, "polarisation_of_plasmon_and_onset": "across c", "lowest_plasmon_eV": 15.08, "interband_onset_eV": null, "reflectance_percent": {"450 nm": 42, "550 nm": 44, "633 nm": 47, "650 nm": 48}, "permittivity_at_633_nm": {"ε1": 0.5, "ε2": 14}, "interband_ε2": {"0.5 eV": 47, "0.75 eV": 36, "1 eV": 34, "1.25 eV": 23, "1.5 eV": 20, "2 eV": 13, "3 eV": 9.9, "5 eV": 11}, "colour_CIELAB": {"L*": 72, "a*": 0, "b*": 3, "C*": 3}, "sunlight_absorbed_by_an_opaque_piece_percent": 49, "daylight_through_a_10_nm_film_percent": 32, "width_of_hyperbolic_range_eV": null, "absorption_of_a_small_sphere_in_water_um2_per_um3": {"400 to 700 nm": 17, "700 to 1350 nm": 6.4}, "mean_interband_ε2_from_800_to_2500_nm": 31}, "structure": {"cell": {"a": 3.989, "c": 16.242}, "sites": [["La", "3a", 0, 0, 0], ["Fe", "3b", 0, 0, 0.5], ["Si", "6c", 0, 0, 0.204]], "relaxed_in": "r²SCAN", "starting_structure": "a calculated one from the Alexandria database"}, "ground_state": {"method": "r²SCAN", "program": "dft", "energy_above_hull_meV_per_atom": 43, "magnetic_order": "antiferromagnetic"}, "notes_on_the_results": {"notes": ["The free electrons' plasma energy is 3.03 eV (3.4 across c and 2.2 along c). The plasmon is given for light polarised across c, where the crystal conducts best. That polarisation's ε₁ first rises through zero at 0.75 eV, but with an ε₂ of 42 that is too damped to count as a plasmon. The lowest zero that is sharp, or has little loss, is the plasmon at 15.08 eV.", "Up to 8 eV, the mean ε₂ of the transitions between bands has a local peak of 11 at 4.7 eV. For light polarised across c, the ε₂ of the transitions between bands is already over 1 at 0.3 eV, the lowest energy that is looked at, so no onset is given. A clear window, in which it stays under 1 just above the plasmon, is looked for only where the plasmon lies under 5 eV.", "At 633 nm, by axis, ε is −0.13 + 15i across c and 1.8 + 12i along c. Depending on the polarisation, the reflectance runs from 42 to 55%, a contrast of 13 points.", "The absorption of a small sphere of it in water has no strong, clear peak between 0.5 and 5 eV, but rises to 44 μm² per μm³ by 5 eV. The sphere's plasmon needs ε₁ near −3.5 and a small ε₂.", "From 0.40 eV to 2.16 eV, ε₁ is negative for one polarisation and positive for another, and that is the widest of several such stretches. But to count as hyperbolic it has to be larger in size than ε₂ in both, and no such range is 0.05 eV wide. Within that stretch it comes nearest at 1.28 eV, where ε is −6.1 + 25i across c and 4.8 + 18i along c.", "These are the figures of the magnetic order that is given, and can change much with that order. The plasma energy and colour can be far off if the moments are false. Its magnetic order, with its orbitals, has less symmetry than the structure, and so adds to any difference between polarisations. Domains, or warmth, would average that part out. r²SCAN misplaces the f levels of La, so the transitions from or to them are unreliable.", "The order of its spins splits polarisations that the structure makes alike, so its contrast between polarisations and any hyperbolic range may owe something to that order, and aren't given as values.", "The remaining notes are on the crystal's structure and ground state.", "Another structure of this formula, one from the Materials Project in space group Cmcm, lies 39 meV per atom below the crystal.", "A non-collinear magnetic order, of which none was calculated, is likely to be lower.", "In its magnetic order, a distortion strains the crystal by up to 1.7%, which is averaged out in the structure that is given."]}, "run_times": {"this_property": ["r²SCAN single point with independent-particle optics (8 atoms, 2,000 k-points, 114 bands, k·p interpolation between the k-points, spin-polarised): 5.4 min on 16 vCPUs (Intel Xeon)."]}}